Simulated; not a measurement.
{"formula": "Mg2MnTi3S8", "space_group": "R-3m", "property": "magnetocrystalline anisotropy and orbital moments", "method": {"name": "r²SCAN with spin–orbit coupling, in the projected form, by second variation, summed by tetrahedra", "program": "dft", "known_error": "On 20 ferromagnetic metals in our tests, given their measured structures and orders, it had the measured easy direction for 16 and the anisotropy constant within a factor of two for 10, but another order can reverse its sign. r²SCAN has no unique form for spins that can tilt. On 60 random magnets with small cells, in the DFT code but with smearing, older PAW data and coarser k-meshes, the spin–orbit part in its multicollinear form, which we trust less, differed from the projected form's by a median of 21%, and had the other sign for 6. In the projected form, second variation came within 10% of self-consistent runs for 56 of the 58 of those that had both."}, "notes": ["The anisotropy field is 2K/M, the magnetic hardness is √(K/μ₀M²), and the bound on the energy product is for a coercivity as large as that field.", "The anisotropy is for 0 K, and includes the dipolar energy. We haven't tested the orbital moments against measurements.", "The remaining notes are on the crystal's structure and ground state.", "Without a U, r²SCAN can turn an insulating sulfide or selenide with moments into a metal, as r²SCAN did GaV₄S₈ in our tests, though most such metals had no gap in HSE06 either.", "r²SCAN can give a metal moments that are too large, or that the real one lacks, and can choose the wrong order."], "caution": "Some of these results are doubtful; see the notes after them.", "structure": {"cell": {"a": 7.261, "c": 18.287}, "sites": [["Mg", "6c", 0, 0, 0.3757], ["Mn", "3a", 0, 0, 0], ["Ti", "9d", 0.5, 0, 0.5], ["S", "6c", 0, 0, 0.2418], ["S", "18h", 0.1546, 0.8454, 0.0894]], "relaxed_in": "r²SCAN", "starting_structure": "a calculated one from the Alexandria database"}, "values": {"anisotropy_constant_MJ_per_m3": 0.017, "anisotropy_energy_meV_per_magnetic_atom": 0.0072, "easy_axis": "c", "direction_is_clear_of_the_k_point_error": true, "anisotropy_field_T": 0.14, "magnetic_hardness_parameter": 0.49, "bound_on_the_energy_product_kJ_per_m3": 17, "spin_magnetisation_T": 0.29, "orbital_moments_μB": {"spins along c": {"Mn": 0.003, "Ti": -0.011}, "spins along a": {"Mn": 0.004, "Ti": -0.014}}}, "ground_state": {"method": "r²SCAN", "program": "dft", "energy_above_hull_meV_per_atom": 67, "magnetic_order": "ferromagnetic", "kind_of_order_is_decided_in_this_method": false}, "notes_on_the_results": {"notes": ["Spin–orbit coupling is added to the collinear state by second variation. In r²SCAN the spin moments within atomic spheres are Mn 4.25, Ti 0.61 μB. The magnetic atoms are taken to be those of Mn and Ti.", "The easy axis is c. Spins at right angles to it, along a, cost 0.0072 meV per magnetic atom more, so K = 0.0165 MJ/m³, to within about 0.0006 from the k-points and how they are summed.", "In meV per magnetic atom, the energy along a less that along c is made of +0.0012 from spin–orbit coupling in second variation with smearing, +0.0004 from removing the smearing and +0.0056 from the dipolar fields between the atoms (without a sample's shape). Half the change in each element's spin–orbit energy is Mg +0.0002, Mn +0.0079, Ti −0.0033, S −0.0035. That splits what two elements cause together equally between them, and would add up to the first part if second order were exact.", "Orbital moments are means over a site's atoms, projected on orthogonalised (Löwdin) atomic orbitals, in second variation, and positive where parallel to the atom's spin.", "The elements' parts nearly cancel, so second variation may be far off a self-consistent result.", "The dipolar part is summed over the spin density of the run without spin–orbit coupling. It leaves out each atom's field on itself, taking an atom to be all the points that lie nearest to it. With touching spheres as the atoms, it would be +0.0051 meV per magnetic atom, in place of +0.0056.", "In its projected form, r²SCAN sees the spin density only along the direction that is being tested, so a tilt of the spins away from that direction has no exchange field.", "The finest k-mesh has 1,000 points. The directions' energies are summed on it by tetrahedra, which have no smearing but converge more slowly with the k-mesh. The density, the spin and orbital moments and the elements' shares have a Gaussian smearing of 0.1 eV. The PAW data and the cutoff, of 528 eV, are the defaults of the DFT code.", "The remaining notes are on the crystal's structure and ground state.", "The magnetic order is undecided, since the lowest states are too close to rank with confidence."]}, "run_times": {"this_property": ["r²SCAN single point (14 atoms, 5×5×5 k-mesh, spin-polarised): 2.3 min on 4 vCPUs (Intel Xeon).", "NumPy and SciPy, dipolar sum over the spin density: 46 s on 4 vCPUs (Intel Xeon).", "r²SCAN single point with force-theorem magnetic anisotropy, continued from the converged state (14 atoms, 5×5×5 k-mesh, 10×10×10 k-mesh for the non-self-consistent bands, spin-polarised): 8.6 min on 4 vCPUs (Intel Xeon).", "Together these used 47 vCPU-minutes."]}}